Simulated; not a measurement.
{"formula": "SrCo2Al9", "space_group": "P6/mmm", "property": "plasma frequency and Fermi velocity", "method": {"name": "r²SCAN", "program": "The DFT code and BoltzTraP2 26.3.1", "known_error": "In our tests on 28 metals, its plasma frequencies missed the measured ones by 13% in the median and were mostly too high, most of all in the magnets Fe and FeSn, at 1.7 and 2.6 times the measured."}, "notes": ["BoltzTraP2 interpolated the bands from 108 irreducible k-points. The sums over the Fermi surface are at 300 K, without spin–orbit coupling. The plasma frequency is Drude's, unscreened. All electrons are taken to have one mean free path λ, which isn't calculated. Correlations that make electrons heavier are left out."], "values": {"plasma_frequency_eV": 3.36, "rms_fermi_velocity_1e5_m_per_s": 7.73, "resistivity_times_mean_free_path_1e-16_ohm_m2": 33.8, "lowest_plasma_frequency_eV": 2.95, "highest_plasma_frequency_eV": 4.07, "resistivity_times_mean_free_path_along_best_axis_1e-16_ohm_m2": 23.6, "resistivity_times_mean_free_path_along_worst_axis_1e-16_ohm_m2": 43.1}, "structure": {"cell": {"a": 7.85, "c": 3.899}, "sites": [["Sr", "1a", 0, 0, 0], ["Co", "2c", "1/3", "2/3", 0], ["Al", "3f", 0.5, 0, 0], ["Al", "6m", 0.2152, 0.4304, 0.5]], "relaxed_in": "r²SCAN", "starting_structure": "a calculated one from the Materials Project"}, "ground_state": {"method": "r²SCAN", "program": "dft", "energy_above_hull_meV_per_atom": 0, "magnetic_order": "none"}, "notes_on_the_results": {"notes": ["The plasma frequency is 2.95 eV in the ab plane and 4.07 along c, with a root mean square of 3.36.", "The resistivity times λ is 43.1 × 10⁻¹⁶ Ω m² in the ab plane and 23.6 along c, with a harmonic mean of 33.8."]}, "run_times": {"this_property": ["r²SCAN single point with band energies (12 atoms, 250 k-points, bands at 49 k-points): 14 s on 4 vCPUs (Intel Xeon).", "r²SCAN single point with band energies, 2 runs (12 atoms, 250 k-points): 5 s (bands at 108 k-points) and 9 s (bands at 320 k-points) on 16 vCPUs (AMD EPYC).", "BoltzTraP2, band interpolation and Boltzmann transport, 2 runs (12 atoms, 6 bands): 5 s (49 irreducible k-points) and 5 s (108 irreducible k-points) on 4 vCPUs (AMD EPYC).", "Together these used 5.3 vCPU-minutes."]}}